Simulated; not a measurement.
{"series": "Guests as interstitials at the coincidence interface of Si-terminated CoSi2(111) with two sheets of graphene", "what_changes": "the guest", "about": "These values are gathered from the members' own records, and the series may have further members that aren't given here. A pair of members is compared in the methods that have both. The methods disagree on it if two put it in opposite orders, each by more than any stated margin, and it's otherwise too close to tell if one is within that margin. Signs are counted likewise. A percentage is null where the mean size is within the margin. Agreement between methods doesn't show that they're right.", "quantities": [{"quantity": "segregation energy, in eV: the guest's lowest form at the interface less its lowest in the bulk, so negative where it's bound", "methods_and_checks": [{"for": ["H as an interstitial", "B as an interstitial", "C as an interstitial", "O as an interstitial"], "about": "r²SCAN+rVV10 relaxations, from a learned potential's search, with the other methods as single points on those structures, scaled to their own lattices. They're at 0 K, with one guest in a small periodic cell. A guest is kept to its named sort of site, in the bulk too, though it may prefer another. In our tests on 6 cases at interfaces, twice the area moved the lowest segregation energy by 0.04 eV on average (8% of the mean size, and at most 0.11 eV), and the change in the work of separation by 0.07 eV on average (8% of the mean size, and at most 0.18 eV). Harder searches on other potentials found a form over 0.05 eV lower, in the bulk or at the interface, in none of 20 random cases, and on the faces in 4 of 20. None of those tests had a compound wire or SiO2. An added guest in a conducting compound has many forms. Too few measurements could be compared to pass or fail our segregation energies at interfaces. Against the only one, a loosely measured enthalpy at Al's interface with Al₂O₃, r²SCAN bound the guest too weakly, by 57% of the measured size."}, {"for": ["N as an interstitial", "F as an interstitial"], "about": "r²SCAN+rVV10 relaxations, from a learned potential's search, with the other methods as single points on those structures, scaled to their own lattices. They're at 0 K, with one guest in a small periodic cell. A guest is kept to its named sort of site, in the bulk too, though it may prefer another. In our tests on 6 cases at interfaces, twice the area moved the lowest segregation energy by 0.04 eV on average (8% of the mean size, and at most 0.11 eV), and the change in the work of separation by 0.07 eV on average (8% of the mean size, and at most 0.18 eV). Harder searches on other potentials found a form over 0.05 eV lower, in the bulk or at the interface, in none of 20 random cases, and on the faces in 4 of 20. None of those tests had a compound wire or SiO2. An added guest in a conducting compound has many forms. The perfect crystal's energy, from which a segregation energy counts, is corrected to a cell of 324 sites, by r²SCAN's change there, in every method. Too few measurements could be compared to pass or fail our segregation energies at interfaces. Against the only one, a loosely measured enthalpy at Al's interface with Al₂O₃, r²SCAN bound the guest too weakly, by 57% of the measured size."}], "members": [{"member": "H as an interstitial", "r²SCAN+rVV10": -1.4, "rev-vdW-DF2": -1.25, "RPBE+D4": -1.28}, {"member": "B as an interstitial", "note": "In a form that counts in the perfect crystal, the pushed Co atom lies 4.7 Å from the guest. So they're nearly two separate defects, which in our tests of CoSi2 gained nothing by parting further. In a form that counts at the interface, the pushed Co atom lies 4.7 Å from the guest. So they're nearly two separate defects, which may gain more by parting further than was allowed.", "r²SCAN+rVV10": -0.67, "rev-vdW-DF2": -0.6, "RPBE+D4": -0.63}, {"member": "C as an interstitial", "note": "In a form that counts in the perfect crystal, the pushed Co atom lies 4.7 Å from the guest. So they're nearly two separate defects, which in our tests of CoSi2 gained nothing by parting further. In a form that counts at the interface, the pushed Co atom lies 4.7 Å from the guest. So they're nearly two separate defects, which may gain more by parting further than was allowed.", "r²SCAN+rVV10": -0.94, "rev-vdW-DF2": -0.91, "RPBE+D4": -0.91}, {"member": "N as an interstitial", "r²SCAN+rVV10": -1.18, "rev-vdW-DF2": -1.14, "RPBE+D4": -1.79}, {"member": "O as an interstitial", "r²SCAN+rVV10": -1.47, "rev-vdW-DF2": -1.36, "RPBE+D4": -1.86}, {"member": "F as an interstitial", "r²SCAN+rVV10": -2.67, "rev-vdW-DF2": -2.53, "RPBE+D4": -3.04}], "agreement": {"margin": 0.05, "all methods": {"on_each_member's_sign": {"agree": 6, "disagree": 0}, "on_each_pair's_order": {"agree": 14, "disagree": 1}}, "rev-vdW-DF2 against r²SCAN+rVV10": {"on_each_member's_sign": {"agree": 6, "disagree": 0}, "on_each_pair's_order": {"agree": 15, "disagree": 0}, "mean_difference": 0.09, "mean_absolute_difference_as_percent_of_the_mean_size": 6.5, "mean_absolute_difference_in_changes_between_members_as_percent_of_their_mean_size": 8.0}, "RPBE+D4 against r²SCAN+rVV10": {"on_each_member's_sign": {"agree": 6, "disagree": 0}, "on_each_pair's_order": {"agree": 14, "disagree": 1}, "mean_difference": -0.197, "mean_absolute_difference_as_percent_of_the_mean_size": 18.7, "mean_absolute_difference_in_changes_between_members_as_percent_of_their_mean_size": 45.2}}}, {"quantity": "change in the ideal work of separation, in eV for each guest, when the interface is parted into two free faces, with the guest on the face of the wire", "methods_and_checks": ["r²SCAN+rVV10 relaxations, from a learned potential's search, with the other methods as single points on those structures, scaled to their own lattices. They're at 0 K, with one guest in a small periodic cell. A guest is kept to its named sort of site, in the bulk too, though it may prefer another. In our tests on 6 cases at interfaces, twice the area moved the lowest segregation energy by 0.04 eV on average (8% of the mean size, and at most 0.11 eV), and the change in the work of separation by 0.07 eV on average (8% of the mean size, and at most 0.18 eV). Harder searches on other potentials found a form over 0.05 eV lower, in the bulk or at the interface, in none of 20 random cases, and on the faces in 4 of 20. None of those tests had a compound wire or SiO2. An added guest in a conducting compound has many forms. This sort missed its lab check, of the sign of a guest's effect on adhesion. With the guest in the lowest form that counted on either face, r²SCAN (in some cases r²SCAN+rVV10) had the right sign in 12 of 13 cases where it lowers a measured adhesion, and in 6 of 11 where it raises one (3 of 11 before we found values on oxides' faces unsound, and stopped counting them). With the guest kept on the wire's face those were 9 of 13 and 9 of 11. Most of the measurements are loose, and a bare face can be far more reactive than a real one."], "members": [{"member": "H as an interstitial", "r²SCAN+rVV10": 0.01, "rev-vdW-DF2": 0.01, "RPBE+D4": -0.01}, {"member": "C as an interstitial", "note": "In a form that counts in the perfect crystal, the pushed Co atom lies 4.7 Å from the guest. So they're nearly two separate defects, which in our tests of CoSi2 gained nothing by parting further. In a form that counts at the interface, the pushed Co atom lies 4.7 Å from the guest. So they're nearly two separate defects, which may gain more by parting further than was allowed. In a form that counts on the faces, the pushed Co atom lies 4.7 Å from the guest. So they're nearly two separate defects, which may gain more by parting further than was allowed.", "r²SCAN+rVV10": -0.03, "rev-vdW-DF2": -0.02, "RPBE+D4": -0.01}, {"member": "N as an interstitial", "r²SCAN+rVV10": -0.02, "rev-vdW-DF2": -0.01, "RPBE+D4": -0.01}, {"member": "O as an interstitial", "r²SCAN+rVV10": -0.08, "rev-vdW-DF2": -0.1, "RPBE+D4": -0.12}, {"member": "F as an interstitial", "r²SCAN+rVV10": -0.5, "rev-vdW-DF2": -0.6, "RPBE+D4": -0.64}], "agreement": {"margin": 0.05, "all methods": {"on_each_member's_sign": {"agree": 2, "disagree": 0, "too_close_to_tell": 3}, "on_each_pair's_order": {"agree": 6, "disagree": 0, "too_close_to_tell": 4}}, "rev-vdW-DF2 against r²SCAN+rVV10": {"on_each_member's_sign": {"agree": 2, "disagree": 0, "too_close_to_tell": 3}, "on_each_pair's_order": {"agree": 6, "disagree": 0, "too_close_to_tell": 4}, "mean_difference": -0.02, "mean_absolute_difference_as_percent_of_the_mean_size": 21.9, "mean_absolute_difference_in_changes_between_members_as_percent_of_their_mean_size": 23.1}, "RPBE+D4 against r²SCAN+rVV10": {"on_each_member's_sign": {"agree": 2, "disagree": 0, "too_close_to_tell": 3}, "on_each_pair's_order": {"agree": 6, "disagree": 0, "too_close_to_tell": 4}, "mean_difference": -0.034, "mean_absolute_difference_as_percent_of_the_mean_size": 35.9, "mean_absolute_difference_in_changes_between_members_as_percent_of_their_mean_size": 34.3}}}, {"quantity": "change in the ideal work of separation, in eV for each guest, when the interface is parted into two free faces, with the guest on the face of the other material", "methods_and_checks": ["r²SCAN+rVV10 relaxations, from a learned potential's search, with the other methods as single points on those structures, scaled to their own lattices. They're at 0 K, with one guest in a small periodic cell. A guest is kept to its named sort of site, in the bulk too, though it may prefer another. In our tests on 6 cases at interfaces, twice the area moved the lowest segregation energy by 0.04 eV on average (8% of the mean size, and at most 0.11 eV), and the change in the work of separation by 0.07 eV on average (8% of the mean size, and at most 0.18 eV). Harder searches on other potentials found a form over 0.05 eV lower, in the bulk or at the interface, in none of 20 random cases, and on the faces in 4 of 20. None of those tests had a compound wire or SiO2. An added guest in a conducting compound has many forms. This sort missed its lab check, of the sign of a guest's effect on adhesion. With the guest in the lowest form that counted on either face, r²SCAN (in some cases r²SCAN+rVV10) had the right sign in 12 of 13 cases where it lowers a measured adhesion, and in 6 of 11 where it raises one (3 of 11 before we found values on oxides' faces unsound, and stopped counting them). With the guest kept on the wire's face those were 9 of 13 and 9 of 11. Most of the measurements are loose, and a bare face can be far more reactive than a real one."], "members": [{"member": "H as an interstitial", "r²SCAN+rVV10": 2.01, "rev-vdW-DF2": 1.86, "RPBE+D4": 2.04}, {"member": "C as an interstitial", "note": "In a form that counts in the perfect crystal, the pushed Co atom lies 4.7 Å from the guest. So they're nearly two separate defects, which in our tests of CoSi2 gained nothing by parting further. In a form that counts at the interface, the pushed Co atom lies 4.7 Å from the guest. So they're nearly two separate defects, which may gain more by parting further than was allowed. In a form that counts on the faces, the pushed Co atom lies 4.7 Å from the guest. So they're nearly two separate defects, which may gain more by parting further than was allowed.", "r²SCAN+rVV10": 5.27, "rev-vdW-DF2": 4.78, "RPBE+D4": 5.46}, {"member": "N as an interstitial", "r²SCAN+rVV10": 4.4, "rev-vdW-DF2": 4.2, "RPBE+D4": 5.01}, {"member": "O as an interstitial", "r²SCAN+rVV10": 3.56, "rev-vdW-DF2": 3.32, "RPBE+D4": 3.52}, {"member": "F as an interstitial", "r²SCAN+rVV10": 2.84, "rev-vdW-DF2": 2.51, "RPBE+D4": 2.53}], "agreement": {"margin": 0.05, "all methods": {"on_each_member's_sign": {"agree": 5, "disagree": 0}, "on_each_pair's_order": {"agree": 10, "disagree": 0}}, "rev-vdW-DF2 against r²SCAN+rVV10": {"on_each_member's_sign": {"agree": 5, "disagree": 0}, "on_each_pair's_order": {"agree": 10, "disagree": 0}, "mean_difference": -0.282, "mean_absolute_difference_as_percent_of_the_mean_size": 7.8, "mean_absolute_difference_in_changes_between_members_as_percent_of_their_mean_size": 10.0}, "RPBE+D4 against r²SCAN+rVV10": {"on_each_member's_sign": {"agree": 5, "disagree": 0}, "on_each_pair's_order": {"agree": 10, "disagree": 0}, "mean_difference": 0.096, "mean_absolute_difference_as_percent_of_the_mean_size": 6.5, "mean_absolute_difference_in_changes_between_members_as_percent_of_their_mean_size": 25.6}}}]}